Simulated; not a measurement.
{"formula": "Ir3In7", "space_group": "Im-3m", "property": "relaxed structure and formation energy", "method": {"name": "r²SCAN", "program": "dft", "known_error": "On alloys and other crystals with few anions or none in our tests, it missed measured formation enthalpies by 0.05 eV per atom and volumes by 1.5% on average. Its competing phases and elements may have used any of our builds. Put on one zero, their energies agreed within 0.13 meV per atom in nine of ten, but about one magnetic run in fifty ended in another state."}, "notes": ["A learned potential took the relaxation's first steps, and DFT finished it. No distortion of lower symmetry was looked for, except any that an order of spins or orbitals brings, so the crystal may be unstable against one.", "The values with spin–orbit coupling rest on a further run, with no atom moved. All the others leave it out.", "The hull is built from a list of measured and predicted phases of these elements, in the same method. Most of those were relaxed by a learned potential and then loosely by DFT, which in a few left the potential's cell as it was.", "In our tests the cohesive energies of 22 transition metals missed by 0.4 eV per atom on average, and a compound carries its elements' errors in proportion.", "The states at the Fermi level are averaged over about 0.1 eV.", "A label such as In1 counts that element's sites, in the structure's order.", "The formation energy is relative to fcc Ir and tetragonal In.", "Our list of phases has no other structure of this formula, so none was compared."], "values": {"formation_energy_eV_per_atom": -0.257, "energy_above_hull_meV_per_atom": 20, "cohesive_energy_eV_per_atom": 4.07, "band_gap_eV": 0.0, "states_at_fermi_level_per_eV_per_atom": 0.4, "unenhanced_sommerfeld_coefficient_mJ_per_K2_per_mol_of_atoms": 0.94, "density_g_per_cm3": 10.87, "volume_Å3_per_atom": 21.09, "magnetic_order": "none", "formation_energy_with_spin_orbit_eV_per_atom": -0.25, "band_gap_with_spin_orbit_eV": 0.0, "states_at_fermi_level_with_spin_orbit_per_eV_per_atom": 0.45, "dimensions_of_bonding": 3, "is_polar": false, "nearest_neighbours_Å": {"Ir–In": 2.77}, "neighbours": {"Ir": "8 In at 2.77 Å and 1 Ir at 2.88 Å", "In1": "4 Ir at 2.77 Å and 4 In at 3.34 Å", "In2": "3 Ir at 2.77 Å and 4 In (1 at 2.99 and 3 at 3.00 Å)"}, "lowest_mixture_of_other_formulas": [{"formula": "IrIn2", "space_group": "Fm-3m", "share_of_atoms": 0.6, "formation_energy_eV_per_atom": -0.282, "structure_is_from": "Alexandria"}, {"formula": "IrIn3", "space_group": "Pnma", "share_of_atoms": 0.4, "formation_energy_eV_per_atom": -0.269, "structure_is_from": "the Materials Project"}], "energy_above_that_mixture_meV_per_atom": 20}, "structure": {"cell": {"a": 9.448}, "sites": [["Ir", "12e", 0.3477, 0, 0], ["In", "12d", 0.25, 0, 0.5], ["In", "16f", 0.1586, 0.1586, 0.1586]], "relaxed_in": "r²SCAN", "before_relaxation": {"source": "a calculated one from the Alexandria database", "space_group": "Im-3m", "cell": {"a": 9.523}, "sites": [["Ir", "12e", 0.3467, 0, 0], ["In", "12d", 0.25, 0, 0.5], ["In", "16f", 0.1594, 0.1594, 0.1594]]}}, "notes_on_the_results": {"notes": ["The relaxed crystal is itself among the listed phases, one from Alexandria.", "No lower state came from starting with parallel or opposed spins."]}, "run_times": {"relaxation_and_ground_state": ["The learned potential PET-MAD, first guess at the structure, which DFT may not use (20 atoms): 11 s on 4 vCPUs (AMD EPYC).", "r²SCAN single point, 7 runs (20 atoms): from 10 s (5×5×5 k-mesh, light settings) to 21 s (5×5×5 k-mesh, spin-polarised, light settings) on 4 vCPUs, summing to 1.9 min.", "r²SCAN single point, 5 runs (spin-polarised, light settings): from 14 s (20 atoms, 5×5×5 k-mesh) to 25 s (40 atoms, 54 k-points) on 16 vCPUs, summing to 86 s.", "r²SCAN relaxation (20 atoms, 5×5×5 k-mesh, 4 steps): 8 s on 16 vCPUs (AMD EPYC).", "r²SCAN single point with band energies (20 atoms, 5×5×5 k-mesh, bands at 29 k-points): 10 s on 16 vCPUs (AMD EPYC).", "r²SCAN single point with density of states (20 atoms, 4×4×4 k-mesh, 8×8×8 k-mesh for the density of states): 9 s on 16 vCPUs (AMD EPYC).", "r²SCAN+SOC single point with density of states (20 atoms, 4×4×4 k-mesh, 8×8×8 k-mesh for the density of states): 35 s on 16 vCPUs (AMD EPYC).", "Together these used 48 vCPU-minutes."]}}